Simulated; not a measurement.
{"formula": "La2WO6", "space_group": "P2_12_12_1", "property": "infrared spectrum", "method": {"name": "r²SCAN, from the harmonic vibrations at Γ and the Born charges", "program": "dft", "known_error": "In our tests of r²SCAN on 200 measured infrared and Raman lines of 41 crystals, half of the frequencies were within 1.6% and nine in ten within 7%, soft ones worst, but no intensity was compared with a measurement."}, "notes": ["By symmetry, the optical modes are 27A, seen in Raman spectra alone; and 26B1 + 26B2 + 26B3, seen in both Raman and infrared spectra.", "Only a few kinds of bond are examined in naming a mode's motion, so it may also stretch others.", "The lines are at their harmonic, transverse frequencies. Stability away from Γ wasn't calculated. Intensities are areas, averaged over directions and for a mole of the formula as it's written. A relative one has the largest as 100, and is null where symmetry forbids the line. Brackets give the direction of the field that is absorbed. Only the main shares of the kinetic energy are given.", "The values leave out spin–orbit coupling.", "The remaining notes are on the crystal's structure and ground state.", "A crystal with this formula and space group has been made, but this one began from another, predicted structure, and needn't have the same arrangement of atoms.", "In a wide-gap oxide of Ti, V, Nb, Ta, Mo or W, the gap in r²SCAN is typically 0 to 15% below the measured edge of absorption, by our tests."], "caution": "Some of these results are doubtful; see the notes after them.", "values": {"infrared_active_lines": 78, "strongest_line_cm-1": 323, "its_intensity_km_per_mol": 1207, "total_intensity_km_per_mol": 10654, "highest_polar_longitudinal_frequency_cm-1": 819, "lines": [{"frequency_cm-1": 55, "symmetry": "A", "relative_intensity": null, "raman_active": true, "kinetic_energy": "La 43%, W 38%, O 18%"}, {"frequency_cm-1": 63, "symmetry": "B1 (∥ c)", "relative_intensity": 0, "raman_active": true, "kinetic_energy": "La 63%, W 28%"}, {"frequency_cm-1": 70, "symmetry": "A", "relative_intensity": null, "raman_active": true, "kinetic_energy": "La 51%, W 35%"}, {"frequency_cm-1": 73, "symmetry": "B1 (∥ c)", "relative_intensity": 0, "raman_active": true, "kinetic_energy": "W 52%, La 33%", "motion": "shifts WO₆ groups"}, {"frequency_cm-1": 74, "symmetry": "B2 (∥ b)", "relative_intensity": 0, "raman_active": true, "kinetic_energy": "W 40%, La 38%, O 22%", "motion": "shifts WO₆ groups"}, {"frequency_cm-1": 85, "symmetry": "A", "relative_intensity": null, "raman_active": true, "kinetic_energy": "La 52%, W 39%"}, {"frequency_cm-1": 87, "symmetry": "B1 (∥ c)", "relative_intensity": 3, "raman_active": true, "kinetic_energy": "La 65%, O 18%, W 17%"}, {"frequency_cm-1": 92, "symmetry": "B3 (∥ a)", "relative_intensity": 3, "raman_active": true, "kinetic_energy": "La 69%, O 27%"}, {"frequency_cm-1": 92, "symmetry": "B2 (∥ b)", "relative_intensity": 0, "raman_active": true, "kinetic_energy": "La 70%, W 18%"}, {"frequency_cm-1": 93, "symmetry": "B3 (∥ a)", "relative_intensity": 0, "raman_active": true, "kinetic_energy": "La 75%, O 21%"}, {"frequency_cm-1": 97, "symmetry": "A", "relative_intensity": null, "raman_active": true, "kinetic_energy": "La 78%"}, {"frequency_cm-1": 99, "symmetry": "B2 (∥ b)", "relative_intensity": 5, "raman_active": true, "kinetic_energy": "La 70%, W 22%"}, {"frequency_cm-1": 103, "symmetry": "A", "relative_intensity": null, "raman_active": true, "kinetic_energy": "La 91%"}, {"frequency_cm-1": 107, "symmetry": "B3 (∥ a)", "relative_intensity": 0, "raman_active": true, "kinetic_energy": "La 43%, W 41%, O 16%"}, {"frequency_cm-1": 110, "symmetry": "B3 (∥ a)", "relative_intensity": 3, "raman_active": true, "kinetic_energy": "La 63%, W 23%"}, {"frequency_cm-1": 117, "symmetry": "B1 (∥ c)", "relative_intensity": 0, "raman_active": true, "kinetic_energy": "La 79%, O 19%"}, {"frequency_cm-1": 119, "symmetry": "B2 (∥ b)", "relative_intensity": 7, "raman_active": true, "kinetic_energy": "O 47%, La 41%"}, {"frequency_cm-1": 121, "symmetry": "A", "relative_intensity": null, "raman_active": true, "kinetic_energy": "O 47%, La 40%"}, {"frequency_cm-1": 126, "symmetry": "B3 (∥ a)", "relative_intensity": 7, "raman_active": true, "kinetic_energy": "W 34%, O 33%, La 33%"}, {"frequency_cm-1": 132, "symmetry": "A", "relative_intensity": null, "raman_active": true, "kinetic_energy": "La 78%"}, {"frequency_cm-1": 133, "symmetry": "B1 (∥ c)", "relative_intensity": 0, "raman_active": true, "kinetic_energy": "O 48%, La 34%, W 18%"}, {"frequency_cm-1": 137, "symmetry": "B2 (∥ b)", "relative_intensity": 4, "raman_active": true, "kinetic_energy": "La 79%"}, {"frequency_cm-1": 139, "symmetry": "B1 (∥ c)", "relative_intensity": 1, "raman_active": true, "kinetic_energy": "O 58%, La 39%"}, {"frequency_cm-1": 146, "symmetry": "A", "relative_intensity": null, "raman_active": true, "kinetic_energy": "O 56%, La 31%"}, {"frequency_cm-1": 149, "symmetry": "B3 (∥ a)", "relative_intensity": 13, "raman_active": true, "kinetic_energy": "La 56%, O 25%, W 18%"}, {"frequency_cm-1": 154, "symmetry": "B3 (∥ a)", "relative_intensity": 1, "raman_active": true, "kinetic_energy": "La 37%, O 35%, W 28%"}, {"frequency_cm-1": 155, "symmetry": "A", "relative_intensity": null, "raman_active": true, "kinetic_energy": "O 50%, La 36%"}, {"frequency_cm-1": 157, "symmetry": "B2 (∥ b)", "relative_intensity": 6, "raman_active": true, "kinetic_energy": "La 37%, O 33%, W 30%"}, {"frequency_cm-1": 160, "symmetry": "B1 (∥ c)", "relative_intensity": 0, "raman_active": true, "kinetic_energy": "O 47%, La 38%"}, {"frequency_cm-1": 162, "symmetry": "B3 (∥ a)", "relative_intensity": 8, "raman_active": true, "kinetic_energy": "La 71%, O 21%"}, {"frequency_cm-1": 167, "symmetry": "B2 (∥ b)", "relative_intensity": 13, "raman_active": true, "kinetic_energy": "La 57%, O 29%"}, {"frequency_cm-1": 168, "symmetry": "B2 (∥ b)", "relative_intensity": 0, "raman_active": true, "kinetic_energy": "O 55%, La 30%"}, {"frequency_cm-1": 169, "symmetry": "B1 (∥ c)", "relative_intensity": 23, "raman_active": true, "kinetic_energy": "La 56%, O 25%, W 19%"}, {"frequency_cm-1": 174, "symmetry": "B2 (∥ b)", "relative_intensity": 5, "raman_active": true, "kinetic_energy": "La 86%"}, {"frequency_cm-1": 181, "symmetry": "B1 (∥ c)", "relative_intensity": 2, "raman_active": true, "kinetic_energy": "La 82%, O 15%"}, {"frequency_cm-1": 184, "symmetry": "A", "relative_intensity": null, "raman_active": true, "kinetic_energy": "O 47%, La 36%, W 18%"}, {"frequency_cm-1": 196, "symmetry": "B3 (∥ a)", "relative_intensity": 7, "raman_active": true, "kinetic_energy": "La 63%, O 28%"}, {"frequency_cm-1": 202, "symmetry": "B3 (∥ a)", "relative_intensity": 2, "raman_active": true, "kinetic_energy": "O 65%, W 20%"}, {"frequency_cm-1": 211, "symmetry": "A", "relative_intensity": null, "raman_active": true, "kinetic_energy": "O 65%, La 23%"}, {"frequency_cm-1": 211, "symmetry": "B1 (∥ c)", "relative_intensity": 4, "raman_active": true, "kinetic_energy": "O 73%, La 20%", "motion": "stretches La–O"}, {"frequency_cm-1": 225, "symmetry": "A", "relative_intensity": null, "raman_active": true, "kinetic_energy": "O 54%, W 25%, La 22%"}, {"frequency_cm-1": 226, "symmetry": "B2 (∥ b)", "relative_intensity": 0, "raman_active": true, "kinetic_energy": "O 69%, La 17%"}, {"frequency_cm-1": 231, "symmetry": "B3 (∥ a)", "relative_intensity": 0, "raman_active": true, "kinetic_energy": "O 73%, W 17%"}, {"frequency_cm-1": 232, "symmetry": "B2 (∥ b)", "relative_intensity": 2, "raman_active": true, "kinetic_energy": "O 68%, W 21%"}, {"frequency_cm-1": 239, "symmetry": "B1 (∥ c)", "relative_intensity": 0, "raman_active": true, "kinetic_energy": "O 70%, W 15%"}, {"frequency_cm-1": 264, "symmetry": "B3 (∥ a)", "relative_intensity": 2, "raman_active": true, "kinetic_energy": "O 91%", "motion": "bends WO₆ groups"}, {"frequency_cm-1": 265, "symmetry": "A", "relative_intensity": null, "raman_active": true, "kinetic_energy": "O 95%", "motion": "bends WO₆ groups"}, {"frequency_cm-1": 268, "symmetry": "B1 (∥ c)", "relative_intensity": 0, "raman_active": true, "kinetic_energy": "O 78%", "motion": "bends WO₆ groups"}, {"frequency_cm-1": 270, "symmetry": "B2 (∥ b)", "relative_intensity": 3, "raman_active": true, "kinetic_energy": "O 84%", "motion": "bends WO₆ groups"}, {"frequency_cm-1": 272, "symmetry": "A", "relative_intensity": null, "raman_active": true, "kinetic_energy": "O 86%", "motion": "bends WO₆ groups"}, {"frequency_cm-1": 275, "symmetry": "B2 (∥ b)", "relative_intensity": 9, "raman_active": true, "kinetic_energy": "O 95%", "motion": "bends WO₆ groups"}, {"frequency_cm-1": 275, "symmetry": "B1 (∥ c)", "relative_intensity": 6, "raman_active": true, "kinetic_energy": "O 89%", "motion": "bends WO₆ groups"}, {"frequency_cm-1": 278, "symmetry": "B3 (∥ a)", "relative_intensity": 47, "raman_active": true, "kinetic_energy": "O 83%", "motion": "bends WO₆ groups"}, {"frequency_cm-1": 293, "symmetry": "B2 (∥ b)", "relative_intensity": 5, "raman_active": true, "kinetic_energy": "O 98%", "motion": "bends WO₆ groups"}, {"frequency_cm-1": 300, "symmetry": "B3 (∥ a)", "relative_intensity": 0, "raman_active": true, "kinetic_energy": "O 99%", "motion": "bends WO₆ groups"}, {"frequency_cm-1": 301, "symmetry": "B1 (∥ c)", "relative_intensity": 13, "raman_active": true, "kinetic_energy": "O 95%", "motion": "bends WO₆ groups"}, {"frequency_cm-1": 312, "symmetry": "A", "relative_intensity": null, "raman_active": true, "kinetic_energy": "O 98%", "motion": "bends WO₆ groups"}, {"frequency_cm-1": 320, "symmetry": "B2 (∥ b)", "relative_intensity": 62, "raman_active": true, "kinetic_energy": "O 85%", "motion": "bends WO₆ groups"}, {"frequency_cm-1": 323, "symmetry": "B3 (∥ a)", "relative_intensity": 100, "raman_active": true, "kinetic_energy": "O 90%", "motion": "bends WO₆ groups"}, {"frequency_cm-1": 328, "symmetry": "A", "relative_intensity": null, "raman_active": true, "kinetic_energy": "O 84%", "motion": "bends WO₆ groups"}, {"frequency_cm-1": 331, "symmetry": "B1 (∥ c)", "relative_intensity": 86, "raman_active": true, "kinetic_energy": "O 72%, W 25%", "motion": "bends WO₆ groups"}, {"frequency_cm-1": 340, "symmetry": "A", "relative_intensity": null, "raman_active": true, "kinetic_energy": "O 90%", "motion": "bends WO₆ groups"}, {"frequency_cm-1": 341, "symmetry": "B2 (∥ b)", "relative_intensity": 17, "raman_active": true, "kinetic_energy": "O 90%", "motion": "bends WO₆ groups"}, {"frequency_cm-1": 345, "symmetry": "B1 (∥ c)", "relative_intensity": 40, "raman_active": true, "kinetic_energy": "O 81%, W 15%", "motion": "bends WO₆ groups"}, {"frequency_cm-1": 364, "symmetry": "A", "relative_intensity": null, "raman_active": true, "kinetic_energy": "O 78%, W 19%", "motion": "bends WO₆ groups"}, {"frequency_cm-1": 370, "symmetry": "B3 (∥ a)", "relative_intensity": 0, "raman_active": true, "kinetic_energy": "O 97%", "motion": "bends WO₆ groups"}, {"frequency_cm-1": 389, "symmetry": "B1 (∥ c)", "relative_intensity": 6, "raman_active": true, "kinetic_energy": "O 92%", "motion": "bends WO₆ groups"}, {"frequency_cm-1": 403, "symmetry": "B2 (∥ b)", "relative_intensity": 75, "raman_active": true, "kinetic_energy": "O 93%", "motion": "bends WO₆ groups"}, {"frequency_cm-1": 416, "symmetry": "B3 (∥ a)", "relative_intensity": 20, "raman_active": true, "kinetic_energy": "O 94%", "motion": "bends WO₆ groups"}, {"frequency_cm-1": 418, "symmetry": "B1 (∥ c)", "relative_intensity": 24, "raman_active": true, "kinetic_energy": "O 95%", "motion": "bends WO₆ groups"}, {"frequency_cm-1": 434, "symmetry": "A", "relative_intensity": null, "raman_active": true, "kinetic_energy": "O 99%", "motion": "bends WO₆ groups"}, {"frequency_cm-1": 443, "symmetry": "B2 (∥ b)", "relative_intensity": 2, "raman_active": true, "kinetic_energy": "O 95%", "motion": "bends WO₆ groups"}, {"frequency_cm-1": 450, "symmetry": "B3 (∥ a)", "relative_intensity": 31, "raman_active": true, "kinetic_energy": "O 96%", "motion": "bends WO₆ groups"}, {"frequency_cm-1": 471, "symmetry": "A", "relative_intensity": null, "raman_active": true, "kinetic_energy": "O 98%", "motion": "bends WO₆ groups"}, {"frequency_cm-1": 477, "symmetry": "B2 (∥ b)", "relative_intensity": 4, "raman_active": true, "kinetic_energy": "O 96%", "motion": "bends WO₆ groups"}, {"frequency_cm-1": 478, "symmetry": "B1 (∥ c)", "relative_intensity": 3, "raman_active": true, "kinetic_energy": "O 99%", "motion": "stretches La–O"}, {"frequency_cm-1": 478, "symmetry": "A", "relative_intensity": null, "raman_active": true, "kinetic_energy": "O 98%", "motion": "bends WO₆ groups"}, {"frequency_cm-1": 483, "symmetry": "B3 (∥ a)", "relative_intensity": 7, "raman_active": true, "kinetic_energy": "O 98%", "motion": "bends WO₆ groups"}, {"frequency_cm-1": 486, "symmetry": "B3 (∥ a)", "relative_intensity": 0, "raman_active": true, "kinetic_energy": "O 99%", "motion": "bends WO₆ groups"}, {"frequency_cm-1": 509, "symmetry": "B3 (∥ a)", "relative_intensity": 2, "raman_active": true, "kinetic_energy": "O 98%", "motion": "bends WO₆ groups"}, {"frequency_cm-1": 511, "symmetry": "B1 (∥ c)", "relative_intensity": 0, "raman_active": true, "kinetic_energy": "O 99%", "motion": "bends WO₆ groups"}, {"frequency_cm-1": 518, "symmetry": "A", "relative_intensity": null, "raman_active": true, "kinetic_energy": "O 99%", "motion": "stretches La–O"}, {"frequency_cm-1": 530, "symmetry": "B2 (∥ b)", "relative_intensity": 43, "raman_active": true, "kinetic_energy": "O 99%", "motion": "stretches W–O antisymmetrically"}, {"frequency_cm-1": 531, "symmetry": "B1 (∥ c)", "relative_intensity": 16, "raman_active": true, "kinetic_energy": "O 99%", "motion": "stretches W–O antisymmetrically"}, {"frequency_cm-1": 538, "symmetry": "B2 (∥ b)", "relative_intensity": 4, "raman_active": true, "kinetic_energy": "O 98%", "motion": "bends WO₆ groups"}, {"frequency_cm-1": 550, "symmetry": "B3 (∥ a)", "relative_intensity": 3, "raman_active": true, "kinetic_energy": "O 100%", "motion": "stretches W–O antisymmetrically"}, {"frequency_cm-1": 551, "symmetry": "B2 (∥ b)", "relative_intensity": 4, "raman_active": true, "kinetic_energy": "O 99%", "motion": "bends WO₆ groups"}, {"frequency_cm-1": 554, "symmetry": "A", "relative_intensity": null, "raman_active": true, "kinetic_energy": "O 94%", "motion": "stretches W–O antisymmetrically"}, {"frequency_cm-1": 557, "symmetry": "B1 (∥ c)", "relative_intensity": 3, "raman_active": true, "kinetic_energy": "O 99%", "motion": "stretches La–O"}, {"frequency_cm-1": 563, "symmetry": "A", "relative_intensity": null, "raman_active": true, "kinetic_energy": "O 98%", "motion": "stretches La–O"}, {"frequency_cm-1": 584, "symmetry": "B1 (∥ c)", "relative_intensity": 13, "raman_active": true, "kinetic_energy": "O 97%", "motion": "stretches La–O"}, {"frequency_cm-1": 590, "symmetry": "B2 (∥ b)", "relative_intensity": 3, "raman_active": true, "kinetic_energy": "O 94%", "motion": "stretches W–O antisymmetrically"}, {"frequency_cm-1": 594, "symmetry": "B3 (∥ a)", "relative_intensity": 48, "raman_active": true, "kinetic_energy": "O 96%", "motion": "stretches W–O antisymmetrically"}, {"frequency_cm-1": 600, "symmetry": "A", "relative_intensity": null, "raman_active": true, "kinetic_energy": "O 98%", "motion": "stretches W–O antisymmetrically"}, {"frequency_cm-1": 606, "symmetry": "B2 (∥ b)", "relative_intensity": 13, "raman_active": true, "kinetic_energy": "O 98%", "motion": "stretches W–O antisymmetrically"}, {"frequency_cm-1": 615, "symmetry": "B1 (∥ c)", "relative_intensity": 15, "raman_active": true, "kinetic_energy": "O 95%", "motion": "stretches W–O antisymmetrically"}, {"frequency_cm-1": 640, "symmetry": "A", "relative_intensity": null, "raman_active": true, "kinetic_energy": "O 96%", "motion": "stretches W–O antisymmetrically"}, {"frequency_cm-1": 645, "symmetry": "B2 (∥ b)", "relative_intensity": 0, "raman_active": true, "kinetic_energy": "O 93%", "motion": "stretches W–O antisymmetrically"}, {"frequency_cm-1": 665, "symmetry": "B1 (∥ c)", "relative_intensity": 14, "raman_active": true, "kinetic_energy": "O 96%", "motion": "stretches W–O antisymmetrically"}, {"frequency_cm-1": 686, "symmetry": "B3 (∥ a)", "relative_intensity": 2, "raman_active": true, "kinetic_energy": "O 90%", "motion": "stretches W–O antisymmetrically"}, {"frequency_cm-1": 706, "symmetry": "B3 (∥ a)", "relative_intensity": 3, "raman_active": true, "kinetic_energy": "O 94%", "motion": "stretches W–O antisymmetrically"}, {"frequency_cm-1": 804, "symmetry": "B1 (∥ c)", "relative_intensity": 9, "raman_active": true, "kinetic_energy": "O 99%", "motion": "stretches W–O symmetrically"}, {"frequency_cm-1": 806, "symmetry": "A", "relative_intensity": null, "raman_active": true, "kinetic_energy": "O 100%", "motion": "stretches W–O symmetrically"}, {"frequency_cm-1": 811, "symmetry": "B2 (∥ b)", "relative_intensity": 1, "raman_active": true, "kinetic_energy": "O 99%", "motion": "stretches W–O symmetrically"}, {"frequency_cm-1": 817, "symmetry": "B3 (∥ a)", "relative_intensity": 1, "raman_active": true, "kinetic_energy": "O 98%", "motion": "stretches W–O"}]}, "structure": {"cell": {"a": 5.473, "b": 9.418, "c": 10.378}, "sites": [["La", "4a", 0.0276, 0.1051, 0.4583], ["La", "4a", 0.0241, 0.2202, 0.8657], ["W", "4a", 0.0413, 0.4963, 0.3555], ["O", "4a", 0.0647, 0.8527, 0.0211], ["O", "4a", 0.1727, 0.9513, 0.2771], ["O", "4a", 0.1803, 0.6343, 0.2455], ["O", "4a", 0.2041, 0.6359, 0.8245], ["O", "4a", 0.2151, 0.1099, 0.0606], ["O", "4a", 0.2526, 0.5884, 0.4897]], "relaxed_in": "r²SCAN", "starting_structure": "a calculated one from the Alexandria database"}, "ground_state": {"method": "r²SCAN", "program": "dft", "energy_above_hull_meV_per_atom": 0, "magnetic_order": "none"}, "notes_on_the_results": {"notes": ["The second strongest line, at 331 cm⁻¹, is 86% as strong as the strongest, so a small error could make them change places.", "The Born charges, as means over directions and each element's atoms, are 4.36 for La, 7.02 for W and −2.62 for O. A line's dipole needn't follow from the mean Born charges, since their principal values run from −4.54 to −1.05 for O."]}, "run_times": {"this_property": ["r²SCAN DFPT Γ-point phonons, permittivity and Born charges with their ground state (36 atoms, 24 k-points, further k-points of its own for the field's response): 2.5 min on 16 vCPUs (AMD EPYC)."]}}